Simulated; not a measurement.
{"formula": "Co3Ir", "space_group": "Pnma", "property": "magnetocrystalline anisotropy and orbital moments", "method": {"name": "r²SCAN with spin–orbit coupling, in the projected form, by second variation, summed by tetrahedra, without the spins' canting", "program": "dft", "known_error": "On 20 ferromagnetic metals in our tests, given their measured structures and orders, it had the measured easy direction for 16 and the anisotropy constant within a factor of two for 10, but another order can reverse its sign. r²SCAN has no unique form for spins that can tilt. On 60 random magnets with small cells, in the DFT code but with smearing, older PAW data and coarser k-meshes, the spin–orbit part in its multicollinear form, which we trust less, differed from the projected form's by a median of 21%, and had the other sign for 6."}, "notes": ["The anisotropy field is 2K/M, the magnetic hardness is √(K/μ₀M²), and the bound on the energy product is for a coercivity as large as that field.", "With so heavy an element, second variation can be a third off a self-consistent result.", "The anisotropy is for 0 K, and includes the dipolar energy. We haven't tested the orbital moments against measurements.", "An element's sites are numbered as they come in the structure.", "The remaining notes are on the crystal's structure and ground state.", "r²SCAN puts the magnetic metals Cr, Fe and Co too low in energy beside many of their compounds, so one that has been made can seem unstable, most of all where that element is among its competing phases.", "r²SCAN can give a metal moments that are too large, or that the real one lacks, and can choose the wrong order."], "values": {"anisotropy_constant_MJ_per_m3": 3.95, "anisotropy_energy_meV_per_magnetic_atom": 0.39, "easy_axis": "b", "hard_axis": "a", "direction_is_clear_of_the_k_point_error": true, "anisotropy_field_T": 6.5, "magnetic_hardness_parameter": 1.46, "bound_on_the_energy_product_kJ_per_m3": 463, "spin_magnetisation_T": 1.53, "orbital_moments_μB": {"spins along b": {"Co1": 0.077, "Co2": 0.096, "Ir": 0.036}, "spins along c": {"Co1": 0.089, "Co2": 0.087, "Ir": 0.089}}}, "structure": {"cell": {"a": 4.485, "b": 8.284, "c": 5.098}, "sites": [["Co", "4c", 0.0783, 0.25, 0.1285], ["Co", "8d", 0.2454, 0.5048, 0.8704], ["Ir", "4c", 0.0737, 0.25, 0.6223]], "relaxed_in": "r²SCAN", "starting_structure": "a calculated one from the Alexandria database"}, "ground_state": {"method": "r²SCAN", "program": "dft", "energy_above_hull_meV_per_atom": 15, "magnetic_order": "ferromagnetic"}, "notes_on_the_results": {"notes": ["Spin–orbit coupling is added to the collinear state by second variation. In r²SCAN the spin moments within atomic spheres are Co1 1.93, Co2 2.04, Ir 0.57 μB. The magnetic atoms are taken to be those of Co1 and Co2.", "The easiest direction is b. Spins along c cost 0.389 meV per magnetic atom more, and along a, the hardest, 0.777. The barrier between the first two is K = 3.95 MJ/m³, to within about 0.16 from the k-points and how they are summed.", "In meV per magnetic atom, the energy along c less that along b is made of +0.359 from spin–orbit coupling in second variation with smearing, +0.031 from removing the smearing and −0.001 from the dipolar fields between the atoms (without a sample's shape). Half the change in each element's spin–orbit energy is Co −0.178, Ir +0.526. That splits what two elements cause together equally between them, and would add up to the first part if second order were exact.", "Orbital moments are means over a site's atoms, projected on orthogonalised (Löwdin) atomic orbitals, in second variation, and positive where parallel to the atom's spin.", "The dipolar part is summed over the spin density of the run without spin–orbit coupling. It leaves out each atom's field on itself, taking an atom to be all the points that lie nearest to it.", "In its projected form, r²SCAN sees the spin density only along the direction that is being tested, so a tilt of the spins away from that direction has no exchange field. Symmetry lets the spins cant when they lie along some of these directions. The projected form leaves out the energy of that canting, which can exceed the whole anisotropy, and reverse its sign.", "The finest k-mesh has 5,832 points. The directions' energies are summed on it by tetrahedra, which have no smearing but converge more slowly with the k-mesh. The density, the spin and orbital moments and the elements' shares have a Gaussian smearing of 0.1 eV. The PAW data and the cutoff, of 627 eV, are the defaults of the DFT code."]}, "run_times": {"this_property": ["r²SCAN single point (16 atoms, 216 k-points, spin-polarised): 41 s on 8 vCPUs (Intel Xeon).", "NumPy and SciPy, dipolar sum over the spin density: 8 s on 8 vCPUs (Intel Xeon).", "r²SCAN single point with force-theorem magnetic anisotropy, continued from the converged state, 2 runs (16 atoms, 216 k-points, spin-polarised): 6.8 min (1,728-point k-mesh for the non-self-consistent bands) and 16 min (5,832-point k-mesh for the non-self-consistent bands) on 8 vCPUs (Intel Xeon).", "Together these used 3.1 vCPU-hours."]}}